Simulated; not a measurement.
{"formula": "CaHf15O31", "space_group": "P1", "property": "Bader charges", "method": {"name": "r²SCAN, with Bader's analysis of the density", "program": "our DFT code", "known_error": "In our tests on over 100 crystals, our DFT code's and VASP's mean charges of an element differed by 0.01 e in the median, and by about 0.3 e at most, in perchlorates, where our DFT code's match a calculation with all the electrons."}, "notes": ["Sites are numbered by element in the order of the structure's list, and are given only where an element's atoms differ by 0.05 e or more.", "A Bader charge is not an oxidation state: in a salt it's usually smaller, and in an alloy it also counts how the atoms share the space.", "Our own script averages the atoms' charges, and gives any maximum of the density on a bond between two like atoms of a non-metal or metalloid to those atoms.", "The values leave out spin–orbit coupling.", "The remaining notes are on the crystal's structure and ground state.", "The gap in r²SCAN is typically 20 to 30% too narrow, by our tests."], "structure": {"cell": {"a": 7.27, "b": 7.283, "c": 10.2, "alpha": 90.03, "beta": 89.8, "gamma": 87.51}, "sites": [["Ca", "1a", -0.0005, 0.0026, -0.0007], ["Hf", "1a", 0.0052, 0.0204, 0.5069], ["Hf", "1a", 0.0075, 0.475, 0.9989], ["Hf", "1a", 0.0206, 0.4995, 0.5058], ["Hf", "1a", 0.2188, 0.2338, 0.2519], ["Hf", "1a", 0.2217, 0.2328, 0.7524], ["Hf", "1a", 0.2372, 0.7185, 0.7538], ["Hf", "1a", 0.255, 0.7151, 0.2758], ["Hf", "1a", 0.4973, 0.5259, 0.0047], ["Hf", "1a", 0.5109, 0.5198, 0.5117], ["Hf", "1a", 0.5191, 0.008, 0.0076], ["Hf", "1a", 0.524, 0.0088, 0.5067], ["Hf", "1a", 0.7192, 0.7446, 0.7619], ["Hf", "1a", 0.7242, 0.7399, 0.2583], ["Hf", "1a", 0.7373, 0.2188, 0.7578], ["Hf", "1a", 0.7391, 0.2208, 0.2561], ["O", "1a", 0.0941, 0.7659, 0.5707], ["O", "1a", 0.1521, 0.9706, 0.3216], ["O", "1a", 0.1621, 0.972, 0.8036], ["O", "1a", 0.2259, 0.5037, 0.1301], ["O", "1a", 0.255, 0.4676, 0.6314], ["O", "1a", 0.2693, 0.4821, 0.8844], ["O", "1a", 0.2709, 0.0934, 0.5684], ["O", "1a", 0.2745, 0.0843, 0.084], ["O", "1a", 0.2815, 0.4808, 0.3847], ["O", "1a", 0.4616, 0.7498, 0.1364], ["O", "1a", 0.4693, 0.166, 0.8315], ["O", "1a", 0.4713, 0.1558, 0.3305], ["O", "1a", 0.4721, 0.7565, 0.635], ["O", "1a", 0.4765, 0.7752, 0.8856], ["O", "1a", 0.4876, 0.7741, 0.3874], ["O", "1a", 0.5791, 0.2832, 0.0836], ["O", "1a", 0.5883, 0.2703, 0.5816], ["O", "1a", 0.6588, 0.4747, 0.3324], ["O", "1a", 0.6607, 0.4768, 0.834], ["O", "1a", 0.7369, 0.9712, 0.1383], ["O", "1a", 0.7539, 0.9857, 0.8755], ["O", "1a", 0.7603, 0.9678, 0.6307], ["O", "1a", 0.7746, 0.5884, 0.5826], ["O", "1a", 0.776, 0.9866, 0.383], ["O", "1a", 0.7816, 0.6083, 0.0771], ["O", "1a", 0.9617, 0.2656, 0.1339], ["O", "1a", 0.9654, 0.2572, 0.6275], ["O", "1a", 0.9744, 0.6718, 0.8435], ["O", "1a", 0.9781, 0.6579, 0.3238], ["O", "1a", 0.9816, 0.2704, 0.872], ["O", "1a", 0.9896, 0.2719, 0.3807]], "relaxed_in": "r²SCAN", "starting_structure": "a calculated one from the Open Quantum Materials Database"}, "values": {"mean_charges_e": {"Ca": 1.59, "Hf": 2.73, "O": -1.37}, "charges_of_unlike_sites_e": {"Hf1": 2.74, "Hf2": 2.69, "Hf3": 2.73, "Hf4": 2.74, "Hf5": 2.73, "Hf6": 2.72, "Hf7": 2.68, "Hf8": 2.73, "Hf9": 2.73, "Hf10": 2.73, "Hf11": 2.73, "Hf12": 2.74, "Hf13": 2.73, "Hf14": 2.74, "Hf15": 2.74, "O1": -1.37, "O2": -1.36, "O3": -1.35, "O4": -1.4, "O5": -1.38, "O6": -1.38, "O7": -1.36, "O8": -1.37, "O9": -1.37, "O10": -1.38, "O11": -1.36, "O12": -1.36, "O13": -1.38, "O14": -1.38, "O15": -1.38, "O16": -1.37, "O17": -1.36, "O18": -1.37, "O19": -1.37, "O20": -1.38, "O21": -1.36, "O22": -1.38, "O23": -1.36, "O24": -1.38, "O25": -1.38, "O26": -1.38, "O27": -1.38, "O28": -1.39, "O29": -1.37, "O30": -1.35, "O31": -1.37}, "mean_basin_volumes_Å3": {"Ca": 11.9, "Hf": 9.9, "O": 12.2}}, "ground_state": {"method": "r²SCAN", "program": "our DFT code", "energy_above_hull_meV_per_atom": 60, "magnetic_order": "none"}, "run_times": {"this_property": ["Our DFT code, r²SCAN single point with Bader charges (47 atoms, 75 k-points): 2.6 min on 16 vCPUs (Intel Xeon)."]}}